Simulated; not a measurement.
{"material": "monolayer ZrS₃ on Ru(0001)", "family": "contacts to monolayer semiconductors", "design": {"channel": "ZrS3", "contact": "Ru", "face": null}, "system": "monolayer ZrS₃ on Ru(0001)", "channel": "ZrS₃", "contact": "Ru", "contact_structure": "hcp", "contact_face": "(0001)", "method": "One unstrained sheet on a slab of the contact, relaxed in r²SCAN+rVV10 by our DFT code, with 0.1 eV of Gaussian smearing, from a structure that the learned potential PET-MAD had chosen and relaxed. The free sheet's HSE06 band edges, with spin–orbit shifts from r²SCAN in VASP, are placed by the electrostatic potential at the sheet's innermost atoms. The values are the cells' weighted mean.", "check_against_measurements": {"summary": "Against published spectra of 18 monolayers on clean conductors (such as those of Bruix et al.), hole barriers were 0.20 eV off (root mean square, and 0.64 at worst), and the change from one channel to another 0.13 eV off, while three monolayer transistors' electron barriers (Xing et al. and Liu et al.) were 0.16 to 0.63 eV under the calculated ones. The change from one contact to another is much less sure: in those spectra it was 0.23 eV off, no better than predicting no change (0.20), and in devices, mostly of thicker flakes that were calculated as one sheet, it was 0.34 eV off against 0.42, a gain that rests on one laboratory's series, with only 5 of 14 large calculated changes measured at half their size or more. One more measured contact gave no result, as its relaxation didn't settle. A later comparison, with one spectrum each of MoSSe, WSSe, PtTe₂, phosphorene, arsenene and PbI₂ (such as that of Sakano et al.), was worse: their hole barriers were 0.38 eV off (0.73 for phosphorene), and a change of channel 0.41 eV, against 0.73 for predicting none. Beyond those, only the dichalcogenides of Mo and W, PtSe₂, InSe and GaSe were compared. The other properties, the metallic compounds and most of the other contacts weren't.", "properties": {"electron barrier": {"bar": "missed, with an error of 0.23 eV in a change of contact in spectra, against 0.20 for predicting no change, though it met the bar in devices and, over all the spectra, for a change of channel", "least_change_taken_as_resolved": "0.45 eV"}, "hole barrier": {"bar": "missed, with an error of 0.23 eV in a change of contact in spectra, against 0.20 for predicting no change, though it met the bar in devices and, over all the spectra, for a change of channel", "least_change_taken_as_resolved": "0.45 eV"}}, "failed": {"a barrier's change between two contacts, against spectra": "an error in a change of 0.23 eV, against a bar of 0.40 and 0.20 for predicting no change, though it beat that against devices"}}, "limits": "This is an ideal, clean and static contact to an undoped sheet, unlike a metal that is evaporated straight onto one. The free sheet's edges are moved rigidly, which leaves out the contact's screening of the gap and the mixing of their states. Barriers read from transistors can be far lower. Only pure Fe, Co and Ni have spin, and no charge density wave is looked for, though a contact's free top layer can relax into one. The sheet can shift one thin slab's work function by up to about 0.3 eV.", "caution": "Some of these results are doubtful; see the notes after them.", "definitions": "The electron barrier is the sheet's conduction edge less the Fermi level, and the hole barrier the Fermi level less its valence edge. The spacing is between the two facing planes of atoms. The work of separation parts the two without letting either relax.", "free_sheet": {"structure": "ZrSe₃ type", "lattice_A": [3.635, 5.155], "ionisation_energy_eV": 6.634, "electron_affinity_eV": 4.61}, "values": {"electron_barrier_eV": 0.302, "hole_barrier_eV": 1.722, "work_function_of_slab_underside_eV": 5.136, "vacuum_level_change_on_adding_sheet_eV": -0.186, "rigid_work_of_separation_J_per_m2": 2.798, "spacing_between_outer_planes_A": 1.999}, "cells": [{"contact_thickness": "5 planes", "contact_strains": [0.0377, -0.0441], "area_A2": 74.94, "weight": 0.5, "values": {"electron_barrier_eV": 0.31, "hole_barrier_eV": 1.714, "work_function_of_slab_underside_eV": 5.133, "vacuum_level_change_on_adding_sheet_eV": -0.175, "rigid_work_of_separation_J_per_m2": 2.803, "spacing_between_outer_planes_A": 1.992}, "largest_force_eV_per_A": 0.013, "structure_from_learned_potential": {"cell_A": [[0.0, 5.155, 0.0], [-14.539, 0.0, 0.0], [0.0, 0.0, 30.419]], "symbols": ["Zr", "Zr", "S", "S", "S", "S", "S", "S", "Zr", "Zr", "S", "S", "S", "S", "S", "S", "Zr", "Zr", "S", "S", "S", "S", "S", "S", "Zr", "Zr", "S", "S", "S", "S", "S", "S", "Ru", "Ru", "Ru", "Ru", "Ru", "Ru", "Ru", "Ru", "Ru", "Ru", "Ru", "Ru", "Ru", "Ru", "Ru", "Ru", "Ru", "Ru", "Ru", "Ru", "Ru", "Ru", "Ru", "Ru", "Ru", "Ru", "Ru", "Ru", "Ru", "Ru", "Ru", "Ru", "Ru", "Ru", "Ru", "Ru", "Ru", "Ru", "Ru", "Ru", "Ru", "Ru", "Ru", "Ru", "Ru", "Ru", "Ru", "Ru", "Ru", "Ru", "Ru", "Ru", "Ru", "Ru", "Ru", "Ru", "Ru", "Ru", "Ru", "Ru"], "positions_A": [[-17.038, 3.867, 21.574], [-15.126, 6.442, 18.797], [-17.011, 5.166, 17.449], [-15.308, 4.907, 23.234], [-17.009, 7.72, 17.449], [-15.306, 7.988, 23.241], [-17.042, 6.444, 20.596], [-15.125, 9.022, 19.778], [-13.423, 3.869, 21.794], [-11.548, 6.446, 19.083], [-13.155, 5.143, 17.373], [-11.642, 4.905, 23.417], [-13.154, 7.743, 17.374], [-11.639, 7.988, 23.419], [-13.463, 6.446, 20.812], [-11.567, 9.024, 20.039], [-9.761, 3.87, 21.924], [-7.985, 6.445, 19.07], [-9.773, 5.118, 17.74], [-7.876, 4.904, 23.402], [-9.772, 7.771, 17.742], [-7.877, 7.987, 23.403], [-9.76, 6.447, 20.974], [-7.965, 9.024, 20.02], [-6.104, 3.869, 21.763], [-4.382, 6.444, 18.754], [-6.409, 5.147, 17.315], [-4.237, 4.906, 23.224], [-6.411, 7.737, 17.315], [-4.238, 7.986, 23.228], [-6.052, 6.447, 20.774], [-4.403, 9.023, 19.743], [-0.039, 0.002, 15.466], [-0.04, 2.575, 15.466], [-2.513, 1.288, 15.52], [-4.906, -0.001, 15.476], [-2.492, 3.865, 15.526], [-4.907, 2.578, 15.477], [-7.306, 1.287, 15.561], [-9.759, 0.003, 15.451], [-7.327, 3.865, 15.475], [-9.759, 2.575, 15.452], [-12.206, 1.289, 15.572], [-12.194, 3.865, 15.448], [-1.615, 0.0, 13.392], [-1.615, 2.577, 13.392], [-4.038, 1.289, 13.392], [-6.462, 0.0, 13.392], [-4.038, 3.866, 13.392], [-6.462, 2.577, 13.392], [-8.885, 1.289, 13.392], [-11.308, 0.0, 13.392], [-8.885, 3.866, 13.392], [-11.308, 2.577, 13.392], [-13.731, 1.289, 13.392], [-13.731, 3.866, 13.392], [0.0, 0.0, 11.236], [0.0, 2.577, 11.236], [-2.423, 1.289, 11.236], [-4.846, 0.0, 11.236], [-2.423, 3.866, 11.236], [-4.846, 2.577, 11.236], [-7.269, 1.289, 11.236], [-9.692, 0.0, 11.236], [-7.269, 3.866, 11.236], [-9.692, 2.577, 11.236], [-12.116, 1.289, 11.236], [-12.116, 3.866, 11.236], [-1.615, 0.0, 9.076], [-1.615, 2.577, 9.076], [-4.038, 1.289, 9.076], [-6.462, 0.0, 9.076], [-4.038, 3.866, 9.076], [-6.462, 2.577, 9.076], [-8.885, 1.289, 9.076], [-11.308, 0.0, 9.076], [-8.885, 3.866, 9.076], [-11.308, 2.577, 9.076], [-13.731, 1.289, 9.076], [-13.731, 3.866, 9.076], [0.0, 0.0, 7.0], [0.0, 2.577, 7.0], [-2.423, 1.289, 7.0], [-4.846, 0.0, 7.0], [-2.423, 3.866, 7.0], [-4.846, 2.577, 7.0], [-7.269, 1.289, 7.0], [-9.692, 0.0, 7.0], [-7.269, 3.866, 7.0], [-9.692, 2.577, 7.0], [-12.116, 1.289, 7.0], [-12.116, 3.866, 7.0]]}, "structure_after_dft": {"cell_A": [[0.0, 5.155, 0.0], [-14.539, 0.0, 0.0], [0.0, 0.0, 30.419]], "symbols": ["Zr", "Zr", "S", "S", "S", "S", "S", "S", "Zr", "Zr", "S", "S", "S", "S", "S", "S", "Zr", "Zr", "S", "S", "S", "S", "S", "S", "Zr", "Zr", "S", "S", "S", "S", "S", "S", "Ru", "Ru", "Ru", "Ru", "Ru", "Ru", "Ru", "Ru", "Ru", "Ru", "Ru", "Ru", "Ru", "Ru", "Ru", "Ru", "Ru", "Ru", "Ru", "Ru", "Ru", "Ru", "Ru", "Ru", "Ru", "Ru", "Ru", "Ru", "Ru", "Ru", "Ru", "Ru", "Ru", "Ru", "Ru", "Ru", "Ru", "Ru", "Ru", "Ru", "Ru", "Ru", "Ru", "Ru", "Ru", "Ru", "Ru", "Ru", "Ru", "Ru", "Ru", "Ru", "Ru", "Ru", "Ru", "Ru", "Ru", "Ru", "Ru", "Ru"], "positions_A": [[-17.068, 3.866, 21.525], [-15.135, 6.443, 18.759], [-17.033, 5.181, 17.465], [-15.338, 4.903, 23.198], [-17.033, 7.705, 17.466], [-15.338, 7.983, 23.198], [-17.071, 6.443, 20.575], [-15.146, 9.021, 19.754], [-13.448, 3.866, 21.76], [-11.6, 6.444, 19.044], [-13.202, 5.137, 17.387], [-11.648, 4.902, 23.366], [-13.203, 7.75, 17.388], [-11.648, 7.984, 23.366], [-13.487, 6.443, 20.816], [-11.61, 9.021, 19.991], [-9.786, 3.866, 21.844], [-7.981, 6.444, 18.996], [-9.815, 5.113, 17.737], [-7.916, 4.903, 23.344], [-9.815, 7.774, 17.737], [-7.916, 7.984, 23.344], [-9.779, 6.443, 20.917], [-7.981, 9.021, 19.956], [-6.136, 3.866, 21.714], [-4.438, 6.443, 18.692], [-6.394, 5.154, 17.303], [-4.266, 4.904, 23.178], [-6.394, 7.733, 17.303], [-4.266, 7.983, 23.178], [-6.091, 6.443, 20.765], [-4.438, 9.021, 19.71], [-0.034, 0.001, 15.472], [-0.034, 2.576, 15.472], [-2.518, 1.289, 15.524], [-4.883, -0.003, 15.481], [-2.493, 3.866, 15.503], [-4.883, 2.581, 15.481], [-7.331, 1.289, 15.615], [-9.745, 0.003, 15.422], [-7.358, 3.866, 15.451], [-9.745, 2.574, 15.422], [-12.19, 1.289, 15.525], [-12.178, 3.866, 15.411], [-1.615, 0.0, 13.381], [-1.615, 2.577, 13.381], [-4.038, 1.289, 13.381], [-6.462, 0.0, 13.381], [-4.038, 3.866, 13.381], [-6.462, 2.577, 13.381], [-8.885, 1.289, 13.381], [-11.308, 0.0, 13.381], [-8.885, 3.866, 13.381], [-11.308, 2.577, 13.381], [-13.731, 1.289, 13.381], [-13.731, 3.866, 13.381], [0.0, 0.0, 11.247], [0.0, 2.577, 11.247], [-2.423, 1.289, 11.247], [-4.846, 0.0, 11.247], [-2.423, 3.866, 11.247], [-4.846, 2.577, 11.247], [-7.269, 1.289, 11.247], [-9.692, 0.0, 11.247], [-7.269, 3.866, 11.247], [-9.692, 2.577, 11.247], [-12.116, 1.289, 11.247], [-12.116, 3.866, 11.247], [-1.615, 0.0, 9.112], [-1.615, 2.577, 9.112], [-4.038, 1.289, 9.112], [-6.462, 0.0, 9.112], [-4.038, 3.866, 9.112], [-6.462, 2.577, 9.112], [-8.885, 1.289, 9.112], [-11.308, 0.0, 9.112], [-8.885, 3.866, 9.112], [-11.308, 2.577, 9.112], [-13.731, 1.289, 9.112], [-13.731, 3.866, 9.112], [0.0, 0.0, 7.058], [0.0, 2.577, 7.058], [-2.423, 1.289, 7.058], [-4.846, 0.0, 7.058], [-2.423, 3.866, 7.058], [-4.846, 2.577, 7.058], [-7.269, 1.289, 7.058], [-9.692, 0.0, 7.058], [-7.269, 3.866, 7.058], [-9.692, 2.577, 7.058], [-12.116, 1.289, 7.058], [-12.116, 3.866, 7.058]]}}, {"contact_thickness": "6 planes", "contact_strains": [0.0377, -0.0441], "area_A2": 74.94, "weight": 0.5, "values": {"electron_barrier_eV": 0.294, "hole_barrier_eV": 1.73, "work_function_of_slab_underside_eV": 5.139, "vacuum_level_change_on_adding_sheet_eV": -0.197, "rigid_work_of_separation_J_per_m2": 2.793, "spacing_between_outer_planes_A": 2.006}, "largest_force_eV_per_A": 0.025, "structure_from_learned_potential": {"cell_A": [[0.0, 5.155, 0.0], [-14.539, 0.0, 0.0], [0.0, 0.0, 32.622]], "symbols": ["Zr", "Zr", "S", "S", "S", "S", "S", "S", "Zr", "Zr", "S", "S", "S", "S", "S", "S", "Zr", "Zr", "S", "S", "S", "S", "S", "S", "Zr", "Zr", "S", "S", "S", "S", "S", "S", "Ru", "Ru", "Ru", "Ru", "Ru", "Ru", "Ru", "Ru", "Ru", "Ru", "Ru", "Ru", "Ru", "Ru", "Ru", "Ru", "Ru", "Ru", "Ru", "Ru", "Ru", "Ru", "Ru", "Ru", "Ru", "Ru", "Ru", "Ru", "Ru", "Ru", "Ru", "Ru", "Ru", "Ru", "Ru", "Ru", "Ru", "Ru", "Ru", "Ru", "Ru", "Ru", "Ru", "Ru", "Ru", "Ru", "Ru", "Ru", "Ru", "Ru", "Ru", "Ru", "Ru", "Ru", "Ru", "Ru", "Ru", "Ru", "Ru", "Ru", "Ru", "Ru", "Ru", "Ru", "Ru", "Ru", "Ru", "Ru", "Ru", "Ru", "Ru", "Ru"], "positions_A": [[-16.964, 3.899, 23.776], [-15.093, 6.452, 20.932], [-17.003, 5.165, 19.619], [-15.198, 4.924, 25.404], [-16.998, 7.72, 19.617], [-15.202, 8.005, 25.377], [-16.962, 6.468, 22.798], [-15.094, 9.04, 21.92], [-13.355, 3.89, 23.894], [-11.477, 6.43, 21.205], [-13.123, 5.151, 19.517], [-11.588, 4.912, 25.535], [-13.112, 7.75, 19.52], [-11.609, 7.997, 25.541], [-13.398, 6.459, 22.921], [-11.482, 9.015, 22.163], [-9.699, 3.86, 24.078], [-7.9, 6.426, 21.248], [-9.684, 5.093, 19.894], [-7.852, 4.908, 25.608], [-9.683, 7.747, 19.895], [-7.844, 7.99, 25.622], [-9.7, 6.432, 23.124], [-7.864, 9.01, 22.217], [-6.038, 3.874, 24.015], [-4.33, 6.448, 21.006], [-6.343, 5.142, 19.488], [-4.154, 4.916, 25.468], [-6.358, 7.735, 19.481], [-4.134, 8.001, 25.45], [-5.999, 6.448, 23.014], [-4.351, 9.034, 21.98], [-0.034, 0.004, 17.612], [-0.033, 2.577, 17.614], [-2.505, 1.291, 17.677], [-4.902, -0.002, 17.617], [-2.484, 3.862, 17.684], [-4.903, 2.578, 17.617], [-7.275, 1.288, 17.731], [-9.74, -0.003, 17.602], [-7.308, 3.862, 17.621], [-9.739, 2.571, 17.604], [-12.193, 1.289, 17.722], [-12.185, 3.866, 17.599], [-1.615, 0.0, 15.544], [-1.615, 2.577, 15.544], [-4.038, 1.289, 15.544], [-6.462, 0.0, 15.544], [-4.038, 3.866, 15.544], [-6.462, 2.577, 15.544], [-8.885, 1.289, 15.544], [-11.308, 0.0, 15.544], [-8.885, 3.866, 15.544], [-11.308, 2.577, 15.544], [-13.731, 1.289, 15.544], [-13.731, 3.866, 15.544], [0.0, 0.0, 13.379], [0.0, 2.577, 13.379], [-2.423, 1.289, 13.379], [-4.846, 0.0, 13.379], [-2.423, 3.866, 13.379], [-4.846, 2.577, 13.379], [-7.269, 1.289, 13.379], [-9.692, 0.0, 13.379], [-7.269, 3.866, 13.379], [-9.692, 2.577, 13.379], [-12.116, 1.289, 13.379], [-12.116, 3.866, 13.379], [-1.615, 0.0, 11.24], [-1.615, 2.577, 11.24], [-4.038, 1.289, 11.24], [-6.462, 0.0, 11.24], [-4.038, 3.866, 11.24], [-6.462, 2.577, 11.24], [-8.885, 1.289, 11.24], [-11.308, 0.0, 11.24], [-8.885, 3.866, 11.24], [-11.308, 2.577, 11.24], [-13.731, 1.289, 11.24], [-13.731, 3.866, 11.24], [0.0, 0.0, 9.076], [0.0, 2.577, 9.076], [-2.423, 1.289, 9.076], [-4.846, 0.0, 9.076], [-2.423, 3.866, 9.076], [-4.846, 2.577, 9.076], [-7.269, 1.289, 9.076], [-9.692, 0.0, 9.076], [-7.269, 3.866, 9.076], [-9.692, 2.577, 9.076], [-12.116, 1.289, 9.076], [-12.116, 3.866, 9.076], [-1.615, 0.0, 7.0], [-1.615, 2.577, 7.0], [-4.038, 1.289, 7.0], [-6.462, 0.0, 7.0], [-4.038, 3.866, 7.0], [-6.462, 2.577, 7.0], [-8.885, 1.289, 7.0], [-11.308, 0.0, 7.0], [-8.885, 3.866, 7.0], [-11.308, 2.577, 7.0], [-13.731, 1.289, 7.0], [-13.731, 3.866, 7.0]]}, "structure_after_dft": {"cell_A": [[0.0, 5.155, 0.0], [-14.539, 0.0, 0.0], [0.0, 0.0, 32.622]], "symbols": ["Zr", "Zr", "S", "S", "S", "S", "S", "S", "Zr", "Zr", "S", "S", "S", "S", "S", "S", "Zr", "Zr", "S", "S", "S", "S", "S", "S", "Zr", "Zr", "S", "S", "S", "S", "S", "S", "Ru", "Ru", "Ru", "Ru", "Ru", "Ru", "Ru", "Ru", "Ru", "Ru", "Ru", "Ru", "Ru", "Ru", "Ru", "Ru", "Ru", "Ru", "Ru", "Ru", "Ru", "Ru", "Ru", "Ru", "Ru", "Ru", "Ru", "Ru", "Ru", "Ru", "Ru", "Ru", "Ru", "Ru", "Ru", "Ru", "Ru", "Ru", "Ru", "Ru", "Ru", "Ru", "Ru", "Ru", "Ru", "Ru", "Ru", "Ru", "Ru", "Ru", "Ru", "Ru", "Ru", "Ru", "Ru", "Ru", "Ru", "Ru", "Ru", "Ru", "Ru", "Ru", "Ru", "Ru", "Ru", "Ru", "Ru", "Ru", "Ru", "Ru", "Ru", "Ru"], "positions_A": [[-17.082, 3.875, 23.737], [-15.155, 6.454, 20.985], [-17.036, 5.187, 19.663], [-15.348, 4.914, 25.407], [-17.037, 7.71, 19.659], [-15.348, 7.995, 25.409], [-17.087, 6.452, 22.788], [-15.165, 9.03, 21.97], [-13.458, 3.876, 23.965], [-11.612, 6.452, 21.241], [-13.24, 5.145, 19.604], [-11.652, 4.913, 25.562], [-13.234, 7.764, 19.599], [-11.651, 7.995, 25.562], [-13.494, 6.454, 23.023], [-11.625, 9.03, 22.188], [-9.794, 3.877, 24.031], [-7.989, 6.45, 21.171], [-9.837, 5.122, 19.924], [-7.928, 4.922, 25.526], [-9.836, 7.779, 19.924], [-7.928, 8.003, 25.539], [-9.786, 6.454, 23.103], [-7.991, 9.029, 22.139], [-6.148, 3.877, 23.904], [-4.444, 6.452, 20.89], [-6.389, 5.156, 19.495], [-4.287, 4.914, 25.38], [-6.394, 7.74, 19.487], [-4.287, 7.993, 25.38], [-6.106, 6.453, 22.954], [-4.442, 9.029, 21.909], [-0.022, 0.004, 17.648], [-0.021, 2.577, 17.648], [-2.519, 1.29, 17.708], [-4.878, -0.002, 17.669], [-2.496, 3.868, 17.682], [-4.877, 2.583, 17.67], [-7.33, 1.289, 17.801], [-9.745, 0.006, 17.609], [-7.356, 3.868, 17.634], [-9.746, 2.574, 17.61], [-12.19, 1.289, 17.687], [-12.178, 3.866, 17.599], [-1.615, 0.0, 15.58], [-1.615, 2.577, 15.58], [-4.038, 1.289, 15.58], [-6.462, 0.0, 15.58], [-4.038, 3.866, 15.58], [-6.462, 2.577, 15.58], [-8.885, 1.289, 15.58], [-11.308, 0.0, 15.58], [-8.885, 3.866, 15.58], [-11.308, 2.577, 15.58], [-13.731, 1.289, 15.58], [-13.731, 3.866, 15.58], [0.0, 0.0, 13.446], [0.0, 2.577, 13.446], [-2.423, 1.289, 13.446], [-4.846, 0.0, 13.446], [-2.423, 3.866, 13.446], [-4.846, 2.577, 13.446], [-7.269, 1.289, 13.446], [-9.692, 0.0, 13.446], [-7.269, 3.866, 13.446], [-9.692, 2.577, 13.446], [-12.116, 1.289, 13.446], [-12.116, 3.866, 13.446], [-1.615, 0.0, 11.31], [-1.615, 2.577, 11.31], [-4.038, 1.289, 11.31], [-6.462, 0.0, 11.31], [-4.038, 3.866, 11.31], [-6.462, 2.577, 11.31], [-8.885, 1.289, 11.31], [-11.308, 0.0, 11.31], [-8.885, 3.866, 11.31], [-11.308, 2.577, 11.31], [-13.731, 1.289, 11.31], [-13.731, 3.866, 11.31], [0.0, 0.0, 9.17], [0.0, 2.577, 9.17], [-2.423, 1.289, 9.17], [-4.846, 0.0, 9.17], [-2.423, 3.866, 9.17], [-4.846, 2.577, 9.17], [-7.269, 1.289, 9.17], [-9.692, 0.0, 9.17], [-7.269, 3.866, 9.17], [-9.692, 2.577, 9.17], [-12.116, 1.289, 9.17], [-12.116, 3.866, 9.17], [-1.615, 0.0, 7.125], [-1.615, 2.577, 7.125], [-4.038, 1.289, 7.125], [-6.462, 0.0, 7.125], [-4.038, 3.866, 7.125], [-6.462, 2.577, 7.125], [-8.885, 1.289, 7.125], [-11.308, 0.0, 7.125], [-8.885, 3.866, 7.125], [-11.308, 2.577, 7.125], [-13.731, 1.289, 7.125], [-13.731, 3.866, 7.125]]}}], "notes_on_the_results": {"notes": ["in the slab's own method the sheet's conduction edge lies at +0.09 eV from the Fermi level, so with 0.1 eV of smearing electrons enter that band and hold the Fermi level there; the electron barrier uses HSE06's edge with its spin–orbit shift, which lies at +0.21 eV from that one", "a bond in the sheet has changed by over 10%, so the barriers only say where the free sheet's edges would lie"]}, "run_times": ["starting structure from the learned potential PET-MAD, 2 runs (92 to 104 atoms): 85 to 154 s each on 16 vCPUs (AMD EPYC).", "r²SCAN+rVV10 relaxation in our DFT code (92 atoms): 850 s on 16 vCPUs (AMD EPYC).", "r²SCAN+rVV10 single point in our DFT code, 2 runs (92 to 104 atoms): 109 to 137 s each on 60 vCPUs (AMD EPYC).", "r²SCAN+rVV10 single points on the whole and its two parts in our DFT code (92 atoms): 256 s on 16 vCPUs (AMD EPYC).", "r²SCAN+rVV10 relaxation in our DFT code (104 atoms): 837 s on 60 vCPUs (Intel Xeon).", "r²SCAN+rVV10 single points on the whole and its two parts in our DFT code (104 atoms): 405 s on 60 vCPUs (Intel Xeon)."]}